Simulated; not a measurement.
{"formula": "HfPd9Cu2", "space_group": "P4/mmm", "property": "orbital make-up of the electronic states", "method": {"name": "r²SCAN, with Löwdin's projections of the states", "program": "our DFT code", "known_error": "In our tests on 61 crystals, our DFT code and VASP agreed within 0.05 eV on a centre and 1 point on a share nine times in ten, but another choice of orbitals often changes a share by 10 to 60% of itself, and typically moves a centre by 0.1 eV, or by 0.3 for an early metal's d and 0.7 for a metal's p."}, "notes": ["Our DFT code projects the states on free atoms' orbitals, made orthogonal by Löwdin's method, and our own script averages over energy, so counts and shares are approximate.", "A shell's centre is the mean energy of the middle 80% of its filled states, over all its element's atoms, and its marks are the means around their 10% and 90% points. Its count includes its share of the bonds, so a formally empty shell has one too.", "Energies are from the Fermi level, and states are counted down to −12 eV, or −17 for Hf 5d. A shell may have gaps between its marks, so its centre is a mean and needn't be a level. Weight in a distant band can pull a mark far out, and the centre too.", "Densities of states are of both spins, and are converged to about 5%, except beside narrow peaks and in dips. Those at the Fermi level are averaged over about 0.1 eV, so beside a steep edge they take in its tail.", "The rest of the states lies in shells that aren't named, such as most elements' outer s, or in no orbital, as between the atoms. Most metals' empty p shells aren't projected on, so their neighbours' counts and shares take in part of that weight.", "These states are calculated without spin–orbit coupling, which would split Hf 5d."], "values": {"filled_shells": {"Hf 5d": {"electrons_per_atom": 2.7, "centre_eV": -3.32, "lower_mark_eV": -5.2, "upper_mark_eV": -1.0}, "Pd 4d": {"electrons_per_atom": 9.3, "centre_eV": -2.79, "lower_mark_eV": -4.8, "upper_mark_eV": -0.7}, "Cu 3d": {"electrons_per_atom": 9.8, "centre_eV": -2.13, "lower_mark_eV": -3.7, "upper_mark_eV": -0.9}}, "states_at_the_fermi_level_per_eV_per_atom": 0.79, "mean_states_per_eV_per_atom_in_ranges_from_the_fermi_level": {"−1.5 to 0 eV": 1.48, "−0.3 to 0 eV": 0.93, "0 to 0.3 eV": 0.66, "0 to 1.5 eV": 0.32}, "shares_at_the_fermi_level_percent": {"Pd 4d": 82, "Hf 5d": 4, "Cu 3d": 4, "the rest": 11}, "states_at_the_fermi_level_per_eV_per_atom_of_its_element": {"Hf 5d": 0.34, "Pd 4d": 0.87, "Cu 3d": 0.17}}, "structure": {"cell": {"a": 3.925, "c": 11.496}, "sites": [["Hf", "1a", 0, 0, 0], ["Pd", "1c", 0.5, 0.5, 0], ["Pd", "2e", 0, 0.5, 0.5], ["Pd", "2h", 0.5, 0.5, 0.3363], ["Pd", "4i", 0, 0.5, 0.1723], ["Cu", "2g", 0, 0, 0.3405]], "relaxed_in": "r²SCAN", "starting_structure": "a calculated one from the Alexandria database"}, "ground_state": {"method": "r²SCAN", "program": "our DFT code", "energy_above_hull_meV_per_atom": 38, "magnetic_order": "none"}, "notes_on_the_results": {"notes": ["Within 1.5 eV of the Fermi level the density of states, per eV and atom and averaged over about 0.1 eV, is highest (2.07) at −0.75 eV. Within 1.5 eV of the Fermi level it is lowest (0.11) at the upper end of that range."]}, "run_times": {"this_property": ["Our DFT code, r²SCAN single point with density of states (12 atoms, 243 k-points, 1,734-point k-mesh for the density of states): 24 s on 16 vCPUs (AMD EPYC)."]}}